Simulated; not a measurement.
{"fragment": "MoF4", "formula": "MoF4", "face": "Mo₃Si(110)", "about": "Part of a network of reactions for the thermal atomic layer deposition of Mo3Si on itself. The slab was cut from the crystal at rev-vdW-DF2's lattice (a = 4.891 Å), and is 6.7 Å thick, with its lowest 44% of atoms held and Si outermost. In rev-vdW-DF2 it had the lowest surface energy of 15 endings of 5 low-index faces that aren't polar, each in its smallest cell, at chemical potentials midway between those of the film's equilibria with its two neighbouring solids. In rev-vdW-DF2's tests of this slab with Cl, CO and an adatom, a finer k-mesh than the energies' moved an energy of adsorption by up to 0.008 eV (0.5%), a wider cell (where the site was the same) by 0.005 eV (0.3%), and more held layers by 0.05 eV (3.1%), where the percentages are of those energies' mean size.", "method": "Plane-wave PAW DFT. rev-vdW-DF2 made the structures and vibrations, from starts that learned potentials proposed, and r²SCAN+rVV10, optB88-vdW and RPBE are single points on those structures. optB88-vdW is close kin to rev-vdW-DF2, so their agreement shows little, and RPBE has no dispersion, so it binds large fragments too weakly. A star marks what is adsorbed. Each fragment is alone in its cell on a clean face, where a film that grows is crowded and rough. Energies are electronic, with no zero-point energy unless they say so. The slab is Mo48Si24, with its lowest 32 atoms held, in a cell of 1.35 nm² by 22.5 Å, with a dipole correction. Its k-mesh is 2×2 shifted for structures and 3×3 shifted for energies, which are extrapolated from a Gaussian smearing of 0.2 eV. Each energy had a search for lower electronic states. rev-vdW-DF2's also tested for a magnet, and the other methods have spin only where it found one. Free molecules and solids were relaxed in rev-vdW-DF2 too, in cells and meshes of their own, and each method has one cutoff for them and the slab. Atoms count as bonded within 1.22 times the sum of their covalent radii plus 0.1 Å, and hollows of different stacking aren't told apart. Wavenumbers are with the slab held still, so by the reduced mass the stretch of a bond to one of its atoms is too low, by up to about half where that atom is much the lighter.", "search": "The learned potential PET-MAD relaxed 112 starts, which were made by docking it at random sites. It then tried 96 changes to the lowest. Another learned potential relaxed 144 more starts. DFT relaxed 7 of the proposed structures. Its state came from none of those searches' starts, but from a second search or a saddle's descent.", "known_errors": ["Against 9 binding energies of H, O and small molecules on Ru, Rh and Ir, derived from measurements, the mean absolute error was 0.33 eV (29% of the mean size) in rev-vdW-DF2, 0.49 (43%) in r²SCAN+rVV10, 0.33 (29%) in optB88-vdW and 0.29 (25%) in RPBE. In rev-vdW-DF2, all of them were too strong. RPBE's error is mostly that of NH₃ and two alkanes, which it binds too weakly or not at all. In rev-vdW-DF2, 7 differences between them of over 0.2 eV (0.61 on average) were 25% off, and 100% had the right sign. So rev-vdW-DF2 missed our pass mark (0.2 eV and 25%, with differences under 50% off and 85% right in sign). Trends between faces are barely tested. No measured case had a halogen, a precursor or a large ligand, or was on Mo or a compound.", "In all 26 whole reactions that were checked against tabulated enthalpies (of metal halides, carbonyls and RuO₄), all four methods put the way from the gaseous precursor to the film too far uphill, by a mean 1.6 to 1.9 eV a molecule (47% to 57% of the mean size). Their spread doesn't show this error, and how it's shared among the steps is unknown.", "A random 75 early fragments were searched again, about three times as hard and from another seed. In rev-vdW-DF2 that found a state over 0.1 eV lower (3% of a mean formation energy) in 6 of them, by at most 0.8 eV. The larger ones among them had had about 50 to 65 starts on PET-MAD, where later ones have 112."], "first_starts_that_became_something_else_on_PET-MAD": {"MoF3* + F*": 17, "MoF2* + 2 F*": 2}, "adsorption_energy_eV": {"reaction": "MoF4(g) → MoF4*", "unpaired_electrons_in_the_gas": 2, "rev-vdW-DF2": -3.41, "r²SCAN+rVV10": -3.32, "optB88-vdW": -3.36, "RPBE": -2.08, "range": "1.33 eV, 44% of their mean size (0.09 eV without RPBE)", "signs": "agree"}, "formation_energy_eV": {"reaction": "Mo(solid) + 4 HF(g) → MoF4* + 2 H2(g)", "rev-vdW-DF2": -3.04, "r²SCAN+rVV10": -3.33, "optB88-vdW": -3.39, "RPBE": -2.11, "range": "1.28 eV, 43% of their mean size (0.35 eV without RPBE)", "signs": "agree"}, "desorption": {"about": "Whole, by detailed balance with an ideal gas, assuming that every collision sticks with no barrier, on 15 sites a nm². It may react sooner. The adsorbate's atoms vibrate harmonically on a rigid slab, with imaginary modes and those under 50 cm⁻¹ raised to that, which understates the entropy of what is loosely bound.", "°C": [200, 300, 400], "rev-vdW-DF2_zero_point_change_on_adsorbing_eV": 0.05, "free_energy_of_adsorption_at_10_Pa_eV": {"rev-vdW-DF2": [-1.9, -1.59, -1.29], "r²SCAN+rVV10": [-1.81, -1.51, -1.21], "optB88-vdW": [-1.85, -1.55, -1.25], "RPBE": [-0.57, -0.27, 0.03]}, "log10_rate_constant_per_s": {"rev-vdW-DF2": [-16.4, -10.3, -6.0], "r²SCAN+rVV10": [-15.5, -9.5, -5.3], "optB88-vdW": [-15.9, -9.8, -5.6], "RPBE": [-2.3, 1.4, 4.0], "range": [14.1, 11.7, 10.0], "range_without_RPBE": [0.9, 0.8, 0.7]}}, "in_rev-vdW-DF2": {"bonded": "Mo to 3 Mo and 3 Si; F to 1 Si (×3)", "bonds_to_the_slab_Å": {"Mo1–Mo(s)": [2.31, 3.04, 3.04], "Mo1–Si(s)": [2.79, 2.86, 2.86], "F2–Si(s)": [1.68], "F3–Si(s)": [1.73], "F4–Si(s)": [1.73]}, "own_bonds_Å": {"Mo1–F3": 2.23, "Mo1–F4": 2.23, "Mo1–F5": 1.89}, "bader_charge_e": -1.98, "bader_charges_e": {"Mo1": 1.16, "F2": -0.87, "F3": -0.83, "F4": -0.84, "F5": -0.6}, "work_function_eV": {"clean": 4.7, "with_it": 5.49}, "d_band_centre_of_the_bonded_atoms_when_clean_eV": -0.36, "largest_move_of_a_slab_atom_Å": 0.17, "wavenumbers_cm-1": "75 92 110 129 133 133 176 209 231 271 288 471 477 528 608", "poses_and_their_eV_above_it_on_the_structures_mesh": [["Mo to 3 Mo and 3 Si; F to 1 Si (×3)", 0.0], ["Mo to 3 Mo and 3 Si; F to 1 Mo; F to 1 Si (×2)", 0.25], ["Mo to 2 Mo and 2 Si; F to 1 Mo; F to 1 Si (×2)", 0.38], ["Mo to 3 Mo and 3 Si; F to 1 Mo; F to 1 Si (×3)", 0.42], ["Mo to 2 Mo and 2 Si; F to 1 Si; F to 1 Mo", 0.44], ["Mo to 3 Mo and 3 Si; F to 1 Mo; F to 1 Si", 0.63]], "structure_Å": "Mo1 0.00 0.00 1.12; F2 1.46 2.07 1.85; F3 -1.86 1.12 1.61; F4 1.68 -1.38 1.61; F5 -0.29 -0.41 2.94; Mo(s) -0.49 1.45 -1.50; Mo(s) 1.53 0.02 -1.50; Mo(s) -0.93 -1.31 -0.53; Si(s) 1.51 2.14 0.17; Si(s) 1.53 -2.18 0.09; Si(s) -2.57 0.72 0.09"}, "notes_on_the_results": {"doubts": ["It is 0.25 eV higher in rev-vdW-DF2 in the lowest pose found with no bond past the usual limit."]}, "run_times": ["a search for a fragment's poses with the learned potential PET-MAD (77 atoms): 625 s on 16 vCPUs (AMD EPYC).", "relaxations with a learned potential, and not DFT (77 atoms): 19 s on one shared H100.", "rev-vdW-DF2 relaxation of a slab, 8 runs (72 to 77 atoms): 31 to 294 s each on 16 vCPUs (AMD EPYC, Intel Xeon).", "rev-vdW-DF2 single point on a slab, with a search for lower electronic states, 3 runs (72 to 77 atoms): 19 to 259 s each on 16 vCPUs (AMD EPYC).", "r²SCAN+rVV10 single point on a slab, with a search for lower electronic states, 2 runs (72 to 77 atoms): 95 to 259 s each on 16 vCPUs (AMD EPYC).", "optB88-vdW single point on a slab, with a search for lower electronic states, 2 runs (72 to 77 atoms): 30 to 194 s each on 16 vCPUs (AMD EPYC, Intel Xeon).", "RPBE single point on a slab, with a search for lower electronic states, 2 runs (72 to 77 atoms): 33 to 39 s each on 16 vCPUs (AMD EPYC).", "rev-vdW-DF2 force constants of an adsorbate by finite differences in the DFT code (77 atoms): 1,284 s on 16 vCPUs (Intel Xeon)."]}